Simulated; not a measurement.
{"formula": "KCo(HCO2)3", "space_group": "P6_322", "property": "infrared spectrum", "method": {"name": "r²SCAN+U (U = 2.3 eV on Co), from the harmonic vibrations at Γ and the Born charges, with those charges from Berry phases, and with the electronic permittivity in HSE06", "program": "dft", "known_error": "In our tests of r²SCAN on 200 measured infrared and Raman lines of 41 crystals, half of the frequencies were within 1.6% and nine in ten within 7%, soft ones worst, but no intensity was compared with a measurement; none of those tests was on a magnet."}, "notes": ["In our tests HSE06's electronic permittivity was 5% below the measured one in MnO, and 7 to 25% below PBEsol+U's in four oxides.", "By symmetry, the optical modes are 5A1 + 14E2, seen in Raman spectra alone; 8A2, seen in infrared spectra alone; 13E1, seen in both Raman and infrared spectra; and 7B1 + 7B2, seen in neither.", "Only a few kinds of bond are examined in naming a mode's motion, so it may also stretch others.", "The lines are at their harmonic, transverse frequencies. Stability away from Γ wasn't calculated. Intensities are areas, averaged over directions and for a mole of the formula as it's written. A relative one has the largest as 100, and is null where symmetry forbids the line. Brackets give the direction of the field that is absorbed. Only the main shares of the kinetic energy are given.", "Harmonic stretches of bonds to H lie several per cent above the real ones.", "The remaining notes are on the crystal's structure and ground state.", "In our tests on oxides, the gap in r²SCAN with a U missed measured ones by 0.5 eV on average, and was about as often too wide as too narrow.", "r²SCAN+U can choose the wrong magnetic order, or give one to a crystal that really has none."], "caution": "Some of these results are doubtful; see the notes after them.", "structure": {"cell": {"a": 7.049, "c": 8.442}, "sites": [["K", "2b", 0, 0, 0.25], ["Co", "2c", "1/3", "2/3", 0.25], ["H", "6g", 0.5946, 0, 0], ["C", "6g", 0.4389, 0, 0], ["O", "12i", 0.0993, 0.4049, 0.1105]], "relaxed_in": "r²SCAN+U (U = 2.3 eV on Co)", "starting_structure": "a measured one from the Crystallography Open Database"}, "values": {"infrared_active_lines": 21, "strongest_line_cm-1": 1580, "its_intensity_km_per_mol": 2877, "total_intensity_km_per_mol": 6728, "highest_polar_longitudinal_frequency_cm-1": 3033, "lines": [{"frequency_cm-1": 58, "symmetry": "E1 (⊥ c)", "relative_intensity": 0, "raman_active": true, "kinetic_energy": "C 46%, O 26%, H 23%"}, {"frequency_cm-1": 63, "symmetry": "E2", "relative_intensity": null, "raman_active": true, "kinetic_energy": "C 35%, O 26%, K 16%"}, {"frequency_cm-1": 71, "symmetry": "A2 (∥ c)", "relative_intensity": 2, "raman_active": false, "kinetic_energy": "K 75%, O 16%"}, {"frequency_cm-1": 78, "symmetry": "E2", "relative_intensity": null, "raman_active": true, "kinetic_energy": "O 62%", "motion": "shifts HCO₂ groups"}, {"frequency_cm-1": 82, "symmetry": "B1", "relative_intensity": null, "raman_active": false, "kinetic_energy": "O 68%, C 18%", "motion": "shifts HCO₂ groups"}, {"frequency_cm-1": 111, "symmetry": "B1", "relative_intensity": null, "raman_active": false, "kinetic_energy": "K 93%"}, {"frequency_cm-1": 117, "symmetry": "E2", "relative_intensity": null, "raman_active": true, "kinetic_energy": "K 73%"}, {"frequency_cm-1": 123, "symmetry": "A2 (∥ c)", "relative_intensity": 1, "raman_active": false, "kinetic_energy": "O 57%, H 20%", "motion": "turns HCO₂ groups"}, {"frequency_cm-1": 126, "symmetry": "E1 (⊥ c)", "relative_intensity": 3, "raman_active": true, "kinetic_energy": "K 75%"}, {"frequency_cm-1": 162, "symmetry": "E1 (⊥ c)", "relative_intensity": 1, "raman_active": true, "kinetic_energy": "O 94%", "motion": "turns HCO₂ groups"}, {"frequency_cm-1": 166, "symmetry": "B2", "relative_intensity": null, "raman_active": false, "kinetic_energy": "C 52%, O 24%, H 24%"}, {"frequency_cm-1": 167, "symmetry": "E2", "relative_intensity": null, "raman_active": true, "kinetic_energy": "O 66%, H 15%", "motion": "turns HCO₂ groups"}, {"frequency_cm-1": 170, "symmetry": "A1", "relative_intensity": null, "raman_active": true, "kinetic_energy": "O 80%, C 18%", "motion": "shifts HCO₂ groups"}, {"frequency_cm-1": 177, "symmetry": "B2", "relative_intensity": null, "raman_active": false, "kinetic_energy": "O 91%"}, {"frequency_cm-1": 190, "symmetry": "A2 (∥ c)", "relative_intensity": 3, "raman_active": false, "kinetic_energy": "Co 36%, C 28%, O 28%"}, {"frequency_cm-1": 191, "symmetry": "E2", "relative_intensity": null, "raman_active": true, "kinetic_energy": "O 65%, C 23%", "motion": "shifts HCO₂ groups"}, {"frequency_cm-1": 191, "symmetry": "E1 (⊥ c)", "relative_intensity": 2, "raman_active": true, "kinetic_energy": "O 83%", "motion": "turns HCO₂ groups"}, {"frequency_cm-1": 215, "symmetry": "E1 (⊥ c)", "relative_intensity": 3, "raman_active": true, "kinetic_energy": "O 58%, Co 19%, C 18%", "motion": "shifts HCO₂ groups"}, {"frequency_cm-1": 217, "symmetry": "E2", "relative_intensity": null, "raman_active": true, "kinetic_energy": "O 76%", "motion": "turns HCO₂ groups"}, {"frequency_cm-1": 222, "symmetry": "B1", "relative_intensity": null, "raman_active": false, "kinetic_energy": "Co 49%, O 40%"}, {"frequency_cm-1": 246, "symmetry": "B1", "relative_intensity": null, "raman_active": false, "kinetic_energy": "O 54%, Co 41%"}, {"frequency_cm-1": 256, "symmetry": "A1", "relative_intensity": null, "raman_active": true, "kinetic_energy": "O 88%", "motion": "turns HCO₂ groups"}, {"frequency_cm-1": 257, "symmetry": "E2", "relative_intensity": null, "raman_active": true, "kinetic_energy": "O 63%, C 24%", "motion": "shifts HCO₂ groups"}, {"frequency_cm-1": 262, "symmetry": "E1 (⊥ c)", "relative_intensity": 0, "raman_active": true, "kinetic_energy": "O 38%, Co 27%, C 24%"}, {"frequency_cm-1": 289, "symmetry": "A2 (∥ c)", "relative_intensity": 7, "raman_active": false, "kinetic_energy": "O 37%, C 30%, Co 23%", "motion": "shifts HCO₂ groups"}, {"frequency_cm-1": 297, "symmetry": "E1 (⊥ c)", "relative_intensity": 12, "raman_active": true, "kinetic_energy": "O 77%, Co 17%", "motion": "turns HCO₂ groups"}, {"frequency_cm-1": 308, "symmetry": "A2 (∥ c)", "relative_intensity": 1, "raman_active": false, "kinetic_energy": "O 80%", "motion": "turns HCO₂ groups"}, {"frequency_cm-1": 314, "symmetry": "B2", "relative_intensity": null, "raman_active": false, "kinetic_energy": "O 47%, C 40%", "motion": "shifts HCO₂ groups"}, {"frequency_cm-1": 315, "symmetry": "E2", "relative_intensity": null, "raman_active": true, "kinetic_energy": "O 56%, Co 29%", "motion": "turns HCO₂ groups"}, {"frequency_cm-1": 349, "symmetry": "B2", "relative_intensity": null, "raman_active": false, "kinetic_energy": "O 93%", "motion": "turns HCO₂ groups"}, {"frequency_cm-1": 792, "symmetry": "B1", "relative_intensity": null, "raman_active": false, "kinetic_energy": "O 76%, C 22%", "motion": "bends HCO₂ groups"}, {"frequency_cm-1": 798, "symmetry": "A1", "relative_intensity": null, "raman_active": true, "kinetic_energy": "O 76%, C 22%", "motion": "bends HCO₂ groups"}, {"frequency_cm-1": 800, "symmetry": "E2", "relative_intensity": null, "raman_active": true, "kinetic_energy": "O 76%, C 21%", "motion": "bends HCO₂ groups"}, {"frequency_cm-1": 801, "symmetry": "E1 (⊥ c)", "relative_intensity": 5, "raman_active": true, "kinetic_energy": "O 76%, C 22%", "motion": "bends HCO₂ groups"}, {"frequency_cm-1": 1080, "symmetry": "A2 (∥ c)", "relative_intensity": 0, "raman_active": false, "kinetic_energy": "H 57%, C 37%", "motion": "bends HCO₂ groups"}, {"frequency_cm-1": 1080, "symmetry": "B2", "relative_intensity": null, "raman_active": false, "kinetic_energy": "H 57%, C 37%", "motion": "bends HCO₂ groups"}, {"frequency_cm-1": 1084, "symmetry": "E2", "relative_intensity": null, "raman_active": true, "kinetic_energy": "H 57%, C 37%", "motion": "bends HCO₂ groups"}, {"frequency_cm-1": 1084, "symmetry": "E1 (⊥ c)", "relative_intensity": 0, "raman_active": true, "kinetic_energy": "H 57%, C 37%", "motion": "bends HCO₂ groups"}, {"frequency_cm-1": 1377, "symmetry": "B1", "relative_intensity": null, "raman_active": false, "kinetic_energy": "O 55%, C 41%", "motion": "stretches C–O symmetrically"}, {"frequency_cm-1": 1383, "symmetry": "E2", "relative_intensity": null, "raman_active": true, "kinetic_energy": "O 54%, C 41%", "motion": "stretches C–O symmetrically"}, {"frequency_cm-1": 1385, "symmetry": "A1", "relative_intensity": null, "raman_active": true, "kinetic_energy": "O 56%, C 40%", "motion": "stretches C–O symmetrically"}, {"frequency_cm-1": 1386, "symmetry": "E1 (⊥ c)", "relative_intensity": 25, "raman_active": true, "kinetic_energy": "O 50%, C 37%", "motion": "stretches C–O symmetrically"}, {"frequency_cm-1": 1395, "symmetry": "E2", "relative_intensity": null, "raman_active": true, "kinetic_energy": "H 79%, O 17%", "motion": "bends HCO₂ groups"}, {"frequency_cm-1": 1401, "symmetry": "A2 (∥ c)", "relative_intensity": 6, "raman_active": false, "kinetic_energy": "H 89%", "motion": "bends HCO₂ groups"}, {"frequency_cm-1": 1402, "symmetry": "E1 (⊥ c)", "relative_intensity": 4, "raman_active": true, "kinetic_energy": "H 74%, O 19%", "motion": "bends HCO₂ groups"}, {"frequency_cm-1": 1406, "symmetry": "B2", "relative_intensity": null, "raman_active": false, "kinetic_energy": "H 92%", "motion": "bends HCO₂ groups"}, {"frequency_cm-1": 1580, "symmetry": "A2 (∥ c)", "relative_intensity": 100, "raman_active": false, "kinetic_energy": "C 71%, O 25%", "motion": "stretches C–O antisymmetrically"}, {"frequency_cm-1": 1592, "symmetry": "E2", "relative_intensity": null, "raman_active": true, "kinetic_energy": "C 67%, O 21%", "motion": "stretches C–O antisymmetrically"}, {"frequency_cm-1": 1595, "symmetry": "E1 (⊥ c)", "relative_intensity": 53, "raman_active": true, "kinetic_energy": "C 69%, O 22%", "motion": "stretches C–O antisymmetrically"}, {"frequency_cm-1": 1688, "symmetry": "B2", "relative_intensity": null, "raman_active": false, "kinetic_energy": "C 69%, O 30%", "motion": "stretches C–O antisymmetrically"}, {"frequency_cm-1": 3031, "symmetry": "E2", "relative_intensity": null, "raman_active": true, "kinetic_energy": "H 92%", "motion": "stretches C–H"}, {"frequency_cm-1": 3032, "symmetry": "B1", "relative_intensity": null, "raman_active": false, "kinetic_energy": "H 92%", "motion": "stretches C–H"}, {"frequency_cm-1": 3032, "symmetry": "E1 (⊥ c)", "relative_intensity": 4, "raman_active": true, "kinetic_energy": "H 92%", "motion": "stretches C–H"}, {"frequency_cm-1": 3033, "symmetry": "A1", "relative_intensity": null, "raman_active": true, "kinetic_energy": "H 92%", "motion": "stretches C–H"}]}, "ground_state": {"method": "r²SCAN+U", "program": "dft", "energy_above_hull_meV_per_atom": 120, "magnetic_order": "antiferromagnetic"}, "notes_on_the_results": {"notes": ["The Born charges, as means over directions and each element's atoms, are 1.21 for K, 2.28 for Co, 0.05 for H, 1.54 for C and −1.37 for O. A line's dipole needn't follow from the mean Born charges, since their principal values run from 0.15 to 3.42 for C and from −2.63 to −0.64 for O.", "The lowest vibration at Γ, at 58 cm⁻¹, is too near zero to tell whether the crystal would distort.", "The remaining notes are on the crystal's structure and ground state.", "The lowest calculated mixture of competing phases rests on the fitted energy of Co, with which that metal's compounds are usually off by 0.1 eV for each of its atoms, and seldom by over 0.3. Alloys and other metal-rich compounds of Co are left out in r²SCAN+U, and one of them might lower the mixture."]}, "run_times": {"this_property": ["r²SCAN+U finite-difference Γ-point phonons with their ground state (28 atoms, 48 k-points, spin-polarised): 16 min on 16 vCPUs (Intel Xeon).", "r²SCAN+U single point with Berry-phase polarisation (28 atoms, 48 k-points, spin-polarised): 31 s on 4 vCPUs (Intel Xeon).", "r²SCAN+U single point with Berry-phase polarisation, 14 runs (28 atoms, 48 k-points, spin-polarised): 25 to 72 s each on 16 vCPUs (Intel Xeon), summing to 10 min.", "HSE06 single point (28 atoms, 2×2×2 k-mesh, spin-polarised): 42 s on 16 vCPUs (Intel Xeon).", "HSE06 DFPT permittivity and Born charges with their ground state (28 atoms, 2×2×2 k-mesh, further k-points of its own for the field's response, spin-polarised): 2.5 min on 32 vCPUs (Intel Xeon).", "Together these used 8.6 vCPU-hours."]}}